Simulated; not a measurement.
{"formula": "Hf2Ni3PdAl2", "space_group": "P-4m2", "property": "relaxed structure and formation energy", "method": {"name": "r²SCAN", "program": "dft", "known_error": "On alloys and other crystals with few anions or none in our tests, it missed measured formation enthalpies by 0.05 eV per atom and volumes by 1.5% on average. Its competing phases and elements may have used any of our builds. Put on one zero, their energies agreed within 0.13 meV per atom in nine of ten, but about one magnetic run in fifty ended in another state."}, "notes": ["A learned potential took the relaxation's first steps, and DFT finished it. No distortion of lower symmetry was looked for, except any that an order of spins or orbitals brings, so the crystal may be unstable against one.", "The values with spin–orbit coupling rest on a further run, with no atom moved. All the others leave it out.", "The hull is built from a list of measured and predicted phases of these elements, in the same method. Most of those were relaxed by a learned potential and then loosely by DFT, which in a few left the potential's cell as it was.", "In our tests the cohesive energies of 22 transition metals missed by 0.4 eV per atom on average, and a compound carries its elements' errors in proportion.", "The states at the Fermi level are averaged over about 0.1 eV.", "A label such as Ni1 counts that element's sites, in the structure's order.", "Our list of phases has no other structure of this formula, so none was compared."], "structure": {"cell": {"a": 4.323, "c": 6.185}, "sites": [["Hf", "2g", 0, 0.5, 0.238], ["Ni", "1a", 0, 0, 0], ["Ni", "1b", 0.5, 0.5, 0], ["Ni", "1c", 0.5, 0.5, 0.5], ["Pd", "1d", 0, 0, 0.5], ["Al", "2g", 0, 0.5, 0.7547]], "relaxed_in": "r²SCAN", "before_relaxation": {"source": "a calculated one from the Open Quantum Materials Database", "space_group": "P-4m2", "cell": {"a": 4.354, "c": 6.197}, "sites": [["Hf", "2g", 0, 0.5, 0.2385], ["Ni", "1a", 0, 0, 0], ["Ni", "1b", 0.5, 0.5, 0], ["Ni", "1c", 0.5, 0.5, 0.5], ["Pd", "1d", 0, 0, 0.5], ["Al", "2g", 0, 0.5, 0.7552]]}}, "values": {"formation_energy_eV_per_atom": -0.664, "energy_above_hull_meV_per_atom": 38, "cohesive_energy_eV_per_atom": 5.41, "band_gap_eV": 0.0, "states_at_fermi_level_per_eV_per_atom": 0.65, "unenhanced_sommerfeld_coefficient_mJ_per_K2_per_mol_of_atoms": 1.53, "density_g_per_cm3": 9.96, "volume_Å3_per_atom": 14.45, "magnetic_order": "none", "formation_energy_with_spin_orbit_eV_per_atom": -0.667, "band_gap_with_spin_orbit_eV": 0.0, "states_at_fermi_level_with_spin_orbit_per_eV_per_atom": 0.64, "dimensions_of_bonding": 3, "is_polar": false, "nearest_neighbours_Å": {"Hf–Ni": 2.62, "Ni–Al": 2.64, "Pd–Al": 2.67}, "neighbours": {"Hf": "6 Ni (4 at 2.62 and 2 at 2.70 Å), 2 Pd at 2.70 Å and 6 Al (1 at 2.99, 4 at 3.06 and 1 at 3.20 Å)", "Ni1": "4 Hf at 2.62 Å, 4 Al at 2.64 Å, 4 Ni at 3.06 Å and 2 Pd at 3.09 Å", "Ni2": "4 Hf at 2.62 Å, 4 Al at 2.64 Å and 6 Ni (4 at 3.06 and 2 at 3.09 Å)", "Ni3": "4 Al at 2.67 Å, 4 Hf at 2.70 Å, 4 Pd at 3.06 Å and 2 Ni at 3.09 Å", "Pd": "4 Al at 2.67 Å, 4 Hf at 2.70 Å and 6 Ni (4 at 3.06 and 2 at 3.09 Å)", "Al": "6 Ni (4 at 2.64 and 2 at 2.67 Å), 2 Pd at 2.67 Å and 6 Hf (1 at 2.99, 4 at 3.06 and 1 at 3.20 Å)"}, "lowest_mixture_of_other_formulas": [{"formula": "Ni2HfAl", "space_group": "P6_3/mmc", "share_of_atoms": 0.625, "formation_energy_eV_per_atom": -0.653, "structure_is_from": "Alexandria"}, {"formula": "HfNiAl", "space_group": "P-62m", "share_of_atoms": 0.188, "formation_energy_eV_per_atom": -0.674, "structure_is_from": "the Materials Project"}, {"formula": "HfPd3", "space_group": "P6_3/mmc", "share_of_atoms": 0.125, "formation_energy_eV_per_atom": -0.881, "structure_is_from": "the Materials Project"}, {"formula": "PdAl", "space_group": "P2_13", "share_of_atoms": 0.062, "formation_energy_eV_per_atom": -0.926, "structure_is_from": "the Materials Project"}], "energy_above_that_mixture_meV_per_atom": 38}, "notes_on_the_results": {"notes": ["The formation energy is relative to hcp Hf, ferromagnetic fcc Ni, fcc Pd (ferromagnetic in r²SCAN, unlike the real metal; the moments lower that metal by about 10 meV per Pd atom) and fcc Al.", "No lower state came from starting with parallel or opposed spins."]}, "run_times": {"relaxation_and_ground_state": ["The learned potential PET-OMat, first guess at the structure, which DFT may not use (8 atoms): 11 s on 4 vCPUs (Intel Xeon).", "r²SCAN single point, 11 runs: from 11 s (8 atoms, 72 k-points, spin-polarised) to 42 s (16 atoms, 128 k-points, spin-polarised, light settings) on 4 vCPUs, summing to 3.9 min.", "r²SCAN relaxation (8 atoms, 360 k-points, 5 steps): 16 s on 4 vCPUs (AMD EPYC).", "r²SCAN relaxation (8 atoms, 720 k-points, 4 steps): 11 s on 16 vCPUs (AMD EPYC).", "r²SCAN single point with band energies (8 atoms, 392 k-points, bands at 186 k-points): 21 s on 4 vCPUs (AMD EPYC).", "r²SCAN single point with density of states (8 atoms, 245 k-points, 1,960-point k-mesh for the density of states): 19 s on 4 vCPUs (AMD EPYC).", "r²SCAN+SOC single point with density of states (8 atoms, 245 k-points, 1,960-point k-mesh for the density of states): 38 s on 16 vCPUs (AMD EPYC).", "Together these used 33 vCPU-minutes."]}}